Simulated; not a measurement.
{"formula": "Tm(SeO3)Cl", "space_group": "Pnma", "property": "effective masses", "method": {"name": "r²SCAN without spin–orbit coupling or phonons, as the bare bands' conductivity masses, averaged over each edge's carriers at 300 K", "program": "Our DFT code and BoltzTraP2 26.3.1"}, "notes": ["A carrier's mass is the harmonic mean over directions.", "The distance to the next band is the least at one k-point, among the states within 0.1 eV of the edge.", "Real 4f levels, which are left out, can lie within the gap, and then take the place of a band edge.", "Coordinates of k are in the reciprocal axes of the conventional cell.", "The remaining notes are on the crystal's structure and ground state.", "Tm is calculated as trivalent, with its 4f electrons held in the core, so their moment and levels are left out. Its PAW file is pslibrary's, regenerated with an added f projector that was set by agreement with VASP.", "Tm's empty 4f level may really lie below the conduction band, and narrow the gap.", "The gap in r²SCAN is usually too narrow, unless a real 4f level lies inside it."], "caution": "Some of these results are doubtful; see the notes after them.", "values": {"electron_mass_mₑ": 3.8, "electron_masses_by_direction_mₑ": {"along b": 1.7, "along a": 9.1, "along c": 10}, "electron_density_of_states_mass_mₑ": 12, "effective_density_of_conduction_states_at_300_K_per_cm3": 9.8e+20, "conduction_bottom_at": "near k = (0, 0.3, 0.25)", "distance_to_the_next_conduction_band_eV": 0.0, "hole_mass_mₑ": 3.6, "hole_masses_by_direction_mₑ": {"along a": 2.5, "along c": 3.3, "along b": 8.0}, "hole_density_of_states_mass_mₑ": 6.9, "effective_density_of_valence_states_at_300_K_per_cm3": 4.5e+20, "valence_top_at": "zone-boundary point k = (0.5, 0, 0)", "distance_to_the_next_valence_band_eV": 0.0}, "structure": {"cell": {"a": 7.228, "b": 6.831, "c": 8.676}, "sites": [["Tm", "4c", 0.1002, 0.25, 0.0386], ["Se", "4c", 0.2103, 0.25, 0.6335], ["Cl", "4c", 0.4317, 0.25, 0.1861], ["O", "4c", 0.2496, 0.25, 0.8234], ["O", "8d", 0.1391, 0.5715, 0.0694]], "relaxed_in": "r²SCAN", "starting_structure": "a calculated one from the Materials Project"}, "ground_state": {"method": "r²SCAN", "program": "our DFT code", "energy_above_hull_meV_per_atom": 0, "magnetic_order_without_4f_moments": "none"}, "notes_on_the_results": {"notes": ["Two bands meet at the valence top."], "on_the_method": {"known_error": "We have no test on bands as narrow as its electrons' and holes', whose masses depend strongly on the functional, and whose real carriers often hop as small polarons."}}, "run_times": {"this_property": ["Our DFT code, r²SCAN single point with band energies, 6 runs (24 atoms, 24 k-points): from 12 s (bands at 30 k-points) to 41 s (bands at 247 k-points) on 16 vCPUs (AMD EPYC), summing to 2.5 min.", "Our DFT code, r²SCAN single point with band energies (24 atoms, 24 k-points, bands at 2 k-points): 14 s on 4 vCPUs (AMD EPYC).", "BoltzTraP2, band interpolation and Boltzmann transport (24 atoms, 12 bands, 675 irreducible k-points): 18 s on 4 vCPUs (AMD EPYC).", "Together these used 41 vCPU-minutes."]}}